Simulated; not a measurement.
{"film": "amorphous Hf₂Si₂O₅N₂", "guest": "Nb", "charge": "+4", "method": "Plane-wave PAW DFT in our DFT code, at Γ, in fixed periodic cells with one added atom of the guest. Many starts were proposed by a learned potential, and r²SCAN found every structure here, with a cutoff of 330 eV, coarse grids and a held total spin. Energies are single points at those structures, with a free spin and the program's search for lower electronic states, in r²SCAN, r²SCAN+rVV10 and PBEsol at 570 eV, and in HSE06 and DD-PBE0 at 510 eV. (The cutoffs are smooth, and the program's warnings quote their upper ends, 10% higher.) Another method may prefer another site, spin or path than r²SCAN's. DD-PBE0 is PBE0 with 1/ε∞ of exact exchange, here 0.27. A full shell with a wide gap was tested for a magnetic state only in r²SCAN. There is no spin–orbit coupling, and no thermal or zero-point term. A cell's highest filled and lowest empty Kohn–Sham levels are given where they lie at the guest, shifted for its images, which can put them outside the gap.", "cells": "The film is modelled by 6 periodic cells, with no surface, which were chosen from 12 for a low energy, a wide gap and few dangling bonds. First the learned potential PET-MAD-S 1.6 quenched them from the melt at a median rate of about 70 K/ps, with springs to keep hot anions from pairing. r²SCAN, in an earlier build of our DFT code, then aged each by keeping whichever of over 100 local disturbances lowered it, and r²SCAN+rVV10 relaxed it to zero stress. This record uses 2 of them.", "check_against_measurements": "This film and charge haven't been checked. In the method's main check, which it missed, singly charged ions' barriers in SiO₂ and As₂Se₃ were about a quarter too low. Six looser comparisons were from 56% too low to 31% too high, and four disputed or doubtful measurements were missed by factors of 2 to 9.", "known_errors": "Cells' barriers scatter by a median 21% of their mean. A missed chain leaves a barrier too high, and a missed site too low. Searched twice as hard from another seed, 11 barriers under 2.8 eV moved by a mean of 7% (37% at worst). Higher ones are usually too high: 11 moved by a mean of 12% (39% at worst), mostly downwards. The RPA, at r²SCAN's structures, differed from 113 full shells' barriers by a mean of 4%, and VASP's r²SCAN from 14 barriers by 1%. In cells four times as large, 9 barriers at charge +1 moved by a mean of 1.4%, and 3 other saddles weren't found again. Real films have rarer and deeper traps, and other defects, than a few small cells do.", "film_alone": {"atoms_in_a_cell": {"Hf": 20, "N": 20, "O": 50, "Si": 20}, "density_g_per_cm3": 6.31, "r²SCAN_permittivity_at_Γ_as_a_median_of_three_cells": {"static": 11.9, "optical": 3.76}, "gap_at_Γ_eV": {"r²SCAN": 3.48, "r²SCAN+rVV10": 3.44, "PBEsol": 3.03, "HSE06": 4.38, "DD-PBE0": 5.3}}, "definitions": "A cell's barrier is the highest top on the lowest chain of hops found that takes the guest from its lowest site to a site at least 10 Å away, and counts from the lowest site. The search, in r²SCAN, pulled the guest from the low sites in many directions, ran elastic bands between some of them, converged the saddles that mattered, and relaxed to both sides of each. The other methods were run only at the first site and r²SCAN's one or two highest tops, so they can miss their own highest. It's that atom's own barrier, with no field and no other defect. The charge is the whole cell's, and the barrier has no correction for its images. The film's strain energy is that of its atoms as they stand, with the guest taken away, over the untouched film. Its lasting change compares the last site with the first, each emptied and relaxed. Two of the film's atoms count as bonded up to 0.33 Å over their covalent radii's sum, unless both are Si, Ge, B or P and they share two or more N, O or C neighbours. A bond is listed as broken or made only if their distance also changes by over 0.5 Å, and a metal's contacts with metals, Si or Ge aren't listed.", "this_charge's_mean_energy_over_the_stablest_at_mid-gap_eV": {"r²SCAN": 0.32, "HSE06": 0.19}, "mean_barrier_eV": {"r²SCAN": 4.08, "r²SCAN+rVV10": 4.09, "PBEsol": 3.85, "HSE06": 4.02, "DD-PBE0": 4.05}, "methods_spread_percent_of_r²SCAN's": 6, "methods_agree_on_the_cells'_order": false, "rates": {"about": "log₁₀ of the rate a second of such a move, from each method's mean barrier, with an assumed prefactor of 10¹³ a second, no field, and the film and the charge unchanged. An error of 0.2 eV is 1.5 powers of ten at 400 °C.", "100 °C": {"r²SCAN": -42.1, "r²SCAN+rVV10": -42.2, "PBEsol": -39.0, "HSE06": -41.3, "DD-PBE0": -41.7, "r²SCAN's_slowest_and_fastest_cells": [-43.4, -40.8]}, "400 °C": {"r²SCAN": -17.5, "r²SCAN+rVV10": -17.6, "PBEsol": -15.8, "HSE06": -17.1, "DD-PBE0": -17.3, "r²SCAN's_slowest_and_fastest_cells": [-18.3, -16.8]}}, "by_cell": {"cell 1": {"search": "9 paths that a learned potential proposed, 720 pulls (75 of them drawing together atoms of the film that had lost a bond) and 21 bands met 351 sites and 69 converged saddles, in 32,240 force calls, of which the last 164 gained little or nothing.", "barrier_eV": {"r²SCAN": 3.98, "r²SCAN+rVV10": 4.0, "PBEsol": 3.91, "HSE06": 3.95, "DD-PBE0": 3.96}, "r²SCAN": {"lowest_site": {"film's_bonds_changed": {"broken": {"Hf–O": 9, "Hf–N": 5, "Si–O": 2}, "made": {"Hf–N": 5, "Hf–O": 11, "Si–O": 2}}, "neighbours_Å": "O 1.92, N 1.98, O 2.00, O 2.02, O 2.28", "guest's_Bader_charge_e": 2.46, "cell's_moment_μB": 1.0, "guest's_Hirshfeld_moment_μB": 0.54, "highest_filled_level": {"over_the_film's_valence_edge_eV": 0.44, "share_on_the_guest": 0.43}, "lowest_empty_level": {"over_the_film's_valence_edge_eV": 1.5, "share_on_the_guest": 0.64}, "film's_strain_energy_eV": 7.65, "atoms_within_3.6_Å_of_the_guest_xyz": "O 1.25 -0.12 1.45; N -1.22 1.56 -0.09; O -0.82 -1.49 1.06; O 0.02 -0.84 -1.83; O 1.08 1.45 -1.38; O -1.01 1.11 2.50; Si -1.67 2.16 1.42; Hf 2.17 -0.12 -2.19; O 3.18 0.60 -0.24; Hf -0.51 2.66 -1.84; O -2.31 -1.95 -1.33; O 1.46 -2.97 -0.08; Hf 0.39 -1.55 2.90; Si -0.52 -0.27 -3.30; O 1.21 3.16 0.57; O -1.55 1.01 -2.99; Hf -2.65 -2.27 0.80"}, "highest_top": {"distance_from_the_lowest_site_Å": 3.0, "film's_bonds_changed_since_then": {"broken": {"Hf–O": 13, "Hf–N": 6, "Si–O": 2}, "made": {"Hf–O": 13, "Hf–N": 4, "Si–O": 1}}, "neighbours_Å": "N 1.95, N 2.00, O 2.04, O 2.05, O 2.60, O 2.86", "guest's_Bader_charge_e": 2.28, "cell's_moment_μB": 1.0, "guest's_Hirshfeld_moment_μB": 0.69, "highest_filled_level": {"over_the_film's_valence_edge_eV": 0.36, "share_on_the_guest": 0.56}, "lowest_empty_level": {"over_the_film's_valence_edge_eV": 1.53, "share_on_the_guest": 0.54}, "film's_strain_energy_eV": 9.9, "atoms_within_3.6_Å_of_the_guest_xyz": "N -0.17 -0.47 -1.88; N 1.57 1.24 0.07; O -1.09 -0.80 1.52; O -1.80 0.93 -0.31; O -0.34 1.56 2.06; Si 1.16 1.99 1.54; O 1.84 -1.89 1.12; Si -1.57 0.47 2.49; Si -0.83 -2.07 -1.99; Si 0.16 0.89 -2.93; Hf -2.99 -0.80 0.19; N -1.88 -2.40 -0.65; O 0.28 2.36 -2.26; O 2.16 0.91 2.43; O 0.51 -3.00 -1.74"}, "hops": [{"top_eV": 2.89, "top_is": "the highest point of a pull or a band, as no saddle converged", "neighbours_at_the_top_Å": "O 1.89, O 1.99, O 2.04, O 2.12, N 2.14, O 2.22", "next_site_eV": 0.76, "neighbours_there_Å": "N 1.92, O 2.03, O 2.04, O 2.15, O 2.22, O 2.61", "guest_moves_Å": 0.3, "film's_largest_move_Å": 1.6, "lesser_sites_passed": 3}, {"top_eV": 2.49, "neighbours_at_the_top_Å": "N 1.98, O 2.01, O 2.05, O 2.39, O 2.42, O 2.53, O 2.59", "next_site_eV": 0.76, "neighbours_there_Å": "N 1.89, O 2.01, O 2.12, O 2.13, O 2.20, O 2.73", "guest_moves_Å": 0.1, "film's_largest_move_Å": 0.9, "lesser_sites_passed": 1}, {"top_eV": 3.98, "neighbours_at_the_top_Å": "N 1.95, N 2.00, O 2.04, O 2.05, O 2.60, O 2.86", "next_site_eV": 1.27, "neighbours_there_Å": "O 2.02, N 2.04, O 2.07, O 2.20, O 2.20, O 2.34, O 2.37", "guest_moves_Å": 6.1, "film's_largest_move_Å": 4.2, "lesser_sites_passed": 6}, {"top_eV": 3.45, "top_is": "the highest point of a pull or a band, as no saddle converged", "neighbours_at_the_top_Å": "O 1.84, O 1.89, O 1.97, O 2.06, O 2.69", "next_site_eV": 1.41, "neighbours_there_Å": "O 1.97, O 1.99, N 2.17, O 2.20, N 2.27, O 2.44", "guest_moves_Å": 3.7, "film's_largest_move_Å": 2.5, "lesser_sites_passed": 5}, {"top_eV": 3.55, "neighbours_at_the_top_Å": "N 1.90, O 1.91, O 1.98, O 2.32", "next_site_eV": 1.28, "neighbours_there_Å": "N 1.94, O 2.04, O 2.09, O 2.13, O 2.18, O 2.43, O 2.64", "guest_moves_Å": 3.4, "film's_largest_move_Å": 0.8, "lesser_sites_passed": 1}, {"top_eV": 3.46, "neighbours_at_the_top_Å": "O 1.86, O 1.98, O 2.06, N 2.18, O 2.25, O 2.25", "next_site_eV": 1.06, "neighbours_there_Å": "O 1.99, O 1.99, O 2.00, O 2.02, N 2.19, O 2.29", "guest_moves_Å": 3.3, "film's_largest_move_Å": 1.6, "lesser_sites_passed": 4}], "film's_bonds_changed_at_the_end": {"broken": {"Hf–N": 4, "Hf–O": 11, "Si–O": 3}, "made": {"Hf–O": 9, "Hf–N": 5, "Si–O": 2}}, "lasting_change_in_the_film_eV": -1.55}}, "cell 2": {"search": "8 paths that a learned potential proposed, 189 pulls and 13 bands met 157 sites and 46 converged saddles, in 11,634 force calls, of which the last 5,058 gained little or nothing.", "barrier_eV": {"r²SCAN": 4.18, "r²SCAN+rVV10": 4.17, "PBEsol": 3.79, "HSE06": 4.09, "DD-PBE0": 4.14}, "r²SCAN": {"lowest_site": {"film's_bonds_changed": {"broken": {"Hf–N": 2, "Hf–O": 8}, "made": {"Hf–O": 10}}, "neighbours_Å": "N 1.87, O 2.00, N 2.10, O 2.25, O 2.34", "guest's_Bader_charge_e": 2.22, "cell's_moment_μB": 1.0, "guest's_Hirshfeld_moment_μB": 0.79, "highest_filled_level": {"over_the_film's_valence_edge_eV": 0.52, "share_on_the_guest": 0.67}, "lowest_empty_level": {"over_the_film's_valence_edge_eV": 2.02, "share_on_the_guest": 0.32}, "film's_strain_energy_eV": 7.7, "atoms_within_3.6_Å_of_the_guest_xyz": "N -1.10 -1.47 -0.33; O -1.19 1.15 -1.12; N -0.92 1.16 1.49; O 1.75 0.26 1.39; O 1.57 0.29 -1.71; N 1.96 2.44 -0.14; Hf -1.94 2.54 0.34; Hf 0.11 -2.98 -1.26; Si 2.30 1.82 1.39; Si 2.62 1.58 -1.48; O 0.02 -1.61 -3.02; Hf -3.17 -0.09 -1.31; Si -0.79 1.04 3.18; N 1.51 -3.13 0.47; Hf -1.03 1.25 -3.17; Hf 2.67 -1.59 1.73"}, "highest_top": {"distance_from_the_lowest_site_Å": 4.4, "film's_bonds_changed_since_then": {"broken": {"Hf–O": 14, "Hf–N": 1}, "made": {"Hf–N": 2, "Hf–O": 12, "Si–N": 1}}, "neighbours_Å": "O 1.92, O 2.03, O 2.09, O 2.20, O 2.26, O 2.26, N 2.52", "guest's_Bader_charge_e": 2.39, "cell's_moment_μB": 1.0, "guest's_Hirshfeld_moment_μB": 0.68, "highest_filled_level": {"over_the_film's_valence_edge_eV": -0.16, "share_on_the_guest": 0.56}, "lowest_empty_level": {"over_the_film's_valence_edge_eV": 1.23, "share_on_the_guest": 0.53}, "film's_strain_energy_eV": 10.4, "atoms_within_3.6_Å_of_the_guest_xyz": "O 0.91 -1.03 1.34; O -1.00 1.01 1.45; O -0.44 -2.01 -0.35; O 0.51 -0.14 -2.13; O -2.19 -0.01 -0.56; O 0.36 1.95 -1.10; N 1.70 1.40 1.22; Si 1.48 1.23 -2.05; Si -1.85 -2.01 -1.14; O 2.28 -1.60 -1.04; Hf 0.01 2.95 0.63; Hf -0.48 -0.27 2.99; Hf 2.98 -0.32 0.58; O 2.85 0.99 -1.19; Hf 1.47 -3.02 0.17; Si -0.48 -0.83 -3.30; N -1.94 -1.31 -2.66; O -2.00 2.94 0.18"}, "hops": [{"top_eV": 3.49, "neighbours_at_the_top_Å": "O 1.89, N 1.92, O 2.09, N 2.12, O 2.29", "next_site_eV": 1.63, "neighbours_there_Å": "N 1.90, O 2.01, O 2.04, O 2.08, O 2.16, N 2.73", "guest_moves_Å": 2.5, "film's_largest_move_Å": 3.5, "lesser_sites_passed": 8}, {"top_eV": 4.18, "neighbours_at_the_top_Å": "O 1.92, O 2.03, O 2.09, O 2.20, O 2.26, O 2.26, N 2.52", "next_site_eV": 0.74, "neighbours_there_Å": "O 1.95, O 2.00, O 2.01, O 2.04, O 2.34, O 2.55, N 2.61", "guest_moves_Å": 4.0, "film's_largest_move_Å": 1.7, "lesser_sites_passed": 5}, {"top_eV": 3.11, "neighbours_at_the_top_Å": "O 1.85, O 1.89, O 1.99, O 2.23", "next_site_eV": 1.01, "neighbours_there_Å": "O 1.89, O 1.95, O 1.97, O 1.98, O 2.45", "guest_moves_Å": 2.0, "film's_largest_move_Å": 1.8, "lesser_sites_passed": 2}, {"top_eV": 3.9, "neighbours_at_the_top_Å": "O 1.86, O 1.88, O 2.12, O 2.38, O 2.71", "next_site_eV": 2.32, "neighbours_there_Å": "O 1.98, O 2.13, O 2.14, O 2.16, O 2.19, N 2.21, O 2.29", "guest_moves_Å": 3.0, "film's_largest_move_Å": 1.1, "lesser_sites_passed": 2}, {"top_eV": 3.98, "neighbours_at_the_top_Å": "O 1.88, O 2.04, O 2.08, O 2.17, O 2.17", "next_site_eV": 0.42, "neighbours_there_Å": "O 1.93, N 1.99, O 2.14, N 2.15, N 2.62, N 2.70", "guest_moves_Å": 3.7, "film's_largest_move_Å": 2.2, "lesser_sites_passed": 6}, {"top_eV": 2.31, "neighbours_at_the_top_Å": "N 1.92, N 1.98, O 2.13, N 2.79", "next_site_eV": 1.82, "neighbours_there_Å": "N 1.99, N 2.02, O 2.05, N 2.38", "guest_moves_Å": 1.9, "film's_largest_move_Å": 2.2, "lesser_sites_passed": 2}], "film's_bonds_changed_at_the_end": {"broken": {"Hf–O": 13, "Si–N": 1}, "made": {"Hf–N": 2, "Hf–O": 8, "Si–O": 1}}, "lasting_change_in_the_film_eV": -0.82}}}, "doubts": ["Some of these results are doubtful; see the notes after them."], "notes_on_the_results": {"doubts": ["The search in cell 1 was still finding lower chains or sites near its end."]}, "run_times": ["further relaxations at one charge, in r²SCAN at the searches' cutoff, in our DFT code, 2 runs (111 atoms): 141 to 168 s each on one H100.", "a stretch of the search for hops, in r²SCAN at the searches' cutoff, in our DFT code, 6 runs (111 atoms): 525 to 4,222 s each on one H100.", "searches for saddles and their ends with a learned potential, and not DFT, 4 runs (111 atoms): 281 to 691 s each on one shared H100.", "saddles from proposed paths, in r²SCAN at the searches' cutoff, in our DFT code, 2 runs (111 atoms): 467 to 573 s each on one H100.", "bands that could complete a lower chain, in r²SCAN at the searches' cutoff, in our DFT code, 2 runs (111 atoms): 69 to 77 s each on one H100.", "single points in r²SCAN, with the search for lower states, in our DFT code, 8 runs (110 to 111 atoms): 304 to 1,239 s each on 8 vCPUs (AMD EPYC 9755).", "single points in r²SCAN, then r²SCAN+rVV10, then PBEsol, with the search for lower states, in our DFT code, 5 runs (111 atoms): 321 to 453 s each on 8 vCPUs (AMD EPYC 9755).", "single points in HSE06, then DD-PBE0, with the search for lower states, in our DFT code, 5 runs (111 atoms): 34 to 56 s each on one H100.", "relaxations of the film with the guest taken out, in r²SCAN at the searches' cutoff, in our DFT code, 2 runs (110 atoms): 449 to 575 s each on 4 vCPUs (AMD EPYC 9755)."]}